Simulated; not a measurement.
{"formula": "In3PO4", "space_group": "P6_3", "property": "point defect", "of": {"defect": "C on O's site", "site": ["O", "2b", "1/3", "2/3", 0.1896]}, "method": {"name": "r²SCAN supercell at one k-point, searched from several starting structures in PBEsol, corrected for its size, and set against HSE06's band edges", "program": "VASP 6.6.1, with our DFT code for the band edges and the permittivity, and pydefect 0.10.1 for the correction", "known_error": "Twenty-four acceptors' levels were 0.26 eV from measured ones on average, and mostly too deep, and localised holes were up to 0.8 eV too deep; formation energies were 0.5 eV off for Schottky and Frenkel pairs, nearly all in halides, and a like calculation of neutral oxygen vacancies was 0.8 eV off."}, "notes": ["The remaining notes are on the crystal's structure and ground state.", "The gap of an oxide of Zn, Cd, In or tetravalent Sn in r²SCAN is often half the real one."], "caution": "Some of these results are doubtful; see the notes after them.", "structure": {"cell": {"a": 8.324, "c": 4.835}, "sites": [["In", "6c", 0.0871, 0.351, 0], ["P", "2b", "1/3", "2/3", 0.5107], ["O", "2b", "1/3", "2/3", 0.1896], ["O", "6c", 0.1319, 0.5513, 0.6177]], "relaxed_in": "r²SCAN", "starting_structure": "a calculated one, made by putting other elements into a structure from the Materials Project or the Crystallography Open Database and relaxing it with the learned potential PET-OMat"}, "values": {"host_band_gap_eV": 1.18, "stable_charges": [0, -1, -2], "further_charges_may_be_stable": true, "transition_levels": [{"charges": "0/-1", "above_valence_band_eV": null, "below_conduction_band_eV": null}, {"charges": "-1/-2", "above_valence_band_eV": 0.81, "below_conduction_band_eV": 0.37}], "formation_energy_with_fermi_level_at_valence_band_top_eV": {"+2": 3.67, "+1": 3.15, "0": 2.85, "-1": 3.0, "-2": 3.81}, "formation_energy_with_fermi_level_in_mid_gap_eV": 2.4, "growth_for_these_energies": {"favours_the_defect": "most", "chemical_potentials_from_elements_at_0_K_eV": {"C": 0.0, "O": -3.21}, "in_equilibrium_with": ["the phases into which the crystal would decompose, in its place", "elemental C", "elemental In", "solid In₃(PO₄)₂ from the Materials Project", "solid InP from the Materials Project"]}, "unpaired_electrons": {"0": 2, "-1": 1, "-2": 0}}, "ground_state": {"method": "r²SCAN", "program": "our DFT code", "energy_above_hull_meV_per_atom": 51, "magnetic_order": "none"}, "notes_on_the_results": {"notes": ["Charges from +2 to −2 were calculated, in a supercell of 48 atoms whose images lie 9.6 Å apart. There, at one mean-value k-point, away from Γ, VASP relaxed 16 defect structures with PBEsol, and then, with r²SCAN, the best at each charge that the defect held. A relaxation stops, often at its first step in the second functional, once it is predicted to gain under 4 meV more in the first or 8 meV in the second, and that gain is counted. One that runs out of steps may have up to 50 meV left. The size correction (after Kumagai and Oba) uses a static permittivity of 19.4 to 19.8 by axis. Of two sites it is on the one that is lowest at a charge of −2, by 0.05 eV in PBEsol. Its other charges were started only there, and on another site its levels may differ.", "Aligned by the mean electrostatic potential, HSE06's valence-band top lies 0.13 eV below r²SCAN's, and its conduction-band bottom 0.12 eV above r²SCAN's, whose gap is 0.93 eV with the supercell's settings. Unless it is said below, a deep level stays put while those edges move, so its depth changes by that edge's shift.", "The level (0/−1) isn't settled, since if the localised hole comes out too deep, it comes out too near the valence band. The crossing (0/−2) doesn't depend on that, and lies 0.48 eV above the valence-band top. At the level (−1/−2) the hole is localised on and around one In (one with 1 C and 2 O neighbours), though it is at the point of spreading. Its energy is taken from the orbital that it empties, in the distorted cell with that orbital filled, since r²SCAN would spread it out, and moves with the valence-band top from r²SCAN to HSE06. In our tests holes that spread this far over their neighbours came out 0.2 to 0.3 eV too deep in a cell of the usual size. It isn't clear whether one of its orbitals shifts with a band edge from r²SCAN to HSE06, which leaves its donor level unsettled.", "At a charge of −2, it has 1 P at 1.68 Å and 3 In at 2.29 Å, where O had 1 P at 1.55 Å. At a charge of 0, with two unpaired electrons and 57% of the atoms' spin on one C and three In, it has 1 P at 1.72 Å and 3 In at 2.25 to 2.30 Å, where O had 1 P at 1.55 Å. At a charge of −1 the defect has the localised hole. 25% of its orbital is on one In, with 12% on one C and 19% in all on three more In nearby. The first In's bond to C, of 2.30 Å, shortens by 0.10 Å, and its 2 bonds to O, of 2.48 to 2.50 Å, shorten by 0.13 Å. The In moves 0.18 Å relative to those neighbours.", "These energies put the crystal 51 meV per atom above its competing phases of other formulas, so it is taken as level with them, which narrows the chemical potentials' range or fixes them.", "The following capture's numbers are only for information, and aren't settled, since the carrier is loosely trapped, and in GaN such a one's emission came out 0.8 eV too low. At a charge of −1 the defect can capture an electron from the conduction-band bottom, which frees 0.37 eV. The atoms then move, by 2.8 amu^½ Å in mass-weighted distance, and give 0.47 eV to phonons, which is more than that, so it gives off no light. Of that relaxation, 0.26 eV is the correction for the cell's size, mostly for the ions' polarisation beyond it. The motion and its forces are only those within the cell. By the forces that set off that motion, the phonons' mean energy is 52 meV, and so the Huang–Rhys factor is 9.0. The two states' parabolas cross 0.00 eV up, which is the classical barrier to capture without light. Any error in HSE06's gap passes into these energies.", "These numbers aren't settled, and are only for information. Counted from the valence-band top, the runs put the level (0/−1) at 0.15 eV.", "O₂ is taken as no richer than at 1000 K and 1 bar, and all else is at 0 K. No growth is in equilibrium with so unstable a crystal. Its own atoms' chemical potentials are on average 0.05 eV higher than those that are used, and one element's may be many times that, which would shift the formation energies, but not the levels.", "At a charge of +2 and +1, where it isn't stable, the last carriers may be the band's own, which only so small a cell holds near the defect. Each charge's spin was chosen at a k-point that splits degenerate levels, and in PBEsol unless another came close there, so a higher one may be the true one. Only the nearest neighbours are listed, so longer bonds may be left out."]}, "run_times": {"this_property": ["Our DFT code, r²SCAN single point (16 atoms, 45 k-points): 10 s on 4 vCPUs (Intel Xeon).", "Our DFT code, HSE06 single point with band energies (16 atoms, 96 k-points, bands at 4 k-points): 3.0 min on 16 vCPUs (AMD EPYC).", "Our DFT code, r²SCAN single point with band energies (16 atoms, 96 k-points, bands at 4 k-points): 21 s on 4 vCPUs (AMD EPYC).", "Our DFT code, r²SCAN DFPT Γ-point phonons, permittivity and Born charges with their ground state (16 atoms, 96 k-points, further k-points of its own for the field's response): 85 s on 16 vCPUs (AMD EPYC).", "pydefect, finite-size charge corrections, 20 runs: 2 to 4 s each on 4 vCPUs, summing to 44 s.", "Its runs, timed or not, include those on the perfect crystal, and any on an element, but not those behind its hull of competing phases."]}}